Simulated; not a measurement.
{"formula": "LaSn5", "space_group": "Immm", "property": "orbital make-up of the electronic states", "method": {"name": "r²SCAN, with Löwdin's projections of the states", "program": "our DFT code", "known_error": "In our tests on 61 crystals, our DFT code and VASP agreed within 0.05 eV on a centre and 1 point on a share nine times in ten, but another choice of orbitals often changes a share by 10 to 60% of itself, and typically moves a centre by 0.1 eV, or by 0.3 for an early metal's d and 0.7 for a metal's p."}, "notes": ["Our DFT code projects the states on free atoms' orbitals, made orthogonal by Löwdin's method, and our own script averages over energy, so counts and shares are approximate.", "A shell's centre is the mean energy of the middle 80% of its filled states, over all its element's atoms, and its marks are the means around their 10% and 90% points. Its count includes its share of the bonds, so a formally empty shell has one too.", "Energies are from the Fermi level, and states are counted down to −12 eV, or −17 for La 5d, Sn 5s and Sn 5p. A shell may have gaps between its marks, so its centre is a mean and needn't be a level. Weight in a distant band can pull a mark far out, and the centre too.", "Densities of states are of both spins, and are converged to about 5%, except beside narrow peaks and in dips. Those at the Fermi level are averaged over about 0.1 eV, so beside a steep edge they take in its tail.", "The rest of the states lies in shells that aren't named, such as most elements' outer s, or in no orbital, as between the atoms. Most metals' empty p shells aren't projected on, so their neighbours' counts and shares take in part of that weight.", "The d shell of La is wide enough to take in part of the neighbours' states, so its weight in the filled states and at the Fermi level can be too high.", "The f shell of La is empty in the free atom, so its count is mixed in from other states, and its weight in the filled states and at the Fermi level depends much on the projection.", "These states are calculated without spin–orbit coupling, which would split Sn 5p.", "The remaining notes are on the crystal's structure and ground state.", "r²SCAN puts grey tin, the reference for Sn, about 0.1 eV per atom too far below white tin, the metal (against the real difference in Mehl et al., arXiv:2010.07168). So a metal's formation energy can be about 0.1 eV too high for each Sn atom, as our fit to measured intermetallics also finds, with a wide scatter. That changes its energy above the hull only where elemental Sn is a competing phase."], "structure": {"cell": {"a": 4.495, "b": 6.883, "c": 11.014}, "sites": [["La", "2a", 0, 0, 0], ["Sn", "2d", 0.5, 0, 0.5], ["Sn", "8l", 0, 0.2149, 0.3358]], "relaxed_in": "r²SCAN", "starting_structure": "a calculated one, made by putting other elements into a structure from the Materials Project or the Crystallography Open Database and relaxing it with the learned potential PET-OMat"}, "values": {"filled_shells": {"La 5d": {"electrons_per_atom": 2.2, "centre_eV": -2.33, "lower_mark_eV": -7.1, "upper_mark_eV": -0.4}, "La 4f": {"electrons_per_atom": 0.2, "centre_eV": -1.03, "lower_mark_eV": -4.1, "upper_mark_eV": -0.1}, "Sn 5s": {"electrons_per_atom": 1.5, "centre_eV": -6.99, "lower_mark_eV": -9.9, "upper_mark_eV": -2.5}, "Sn 5p": {"electrons_per_atom": 2.5, "centre_eV": -2.93, "lower_mark_eV": -7.8, "upper_mark_eV": -0.6}}, "states_at_the_fermi_level_per_eV_per_atom": 0.49, "mean_states_per_eV_per_atom_in_ranges_from_the_fermi_level": {"−1.5 to 0 eV": 0.53, "−0.3 to 0 eV": 0.51, "0 to 0.3 eV": 0.41, "0 to 1.5 eV": 0.49}, "shares_at_the_fermi_level_percent": {"Sn 5p": 62, "La 5d": 18, "Sn 5s": 11, "La 4f": 6, "the rest": 3}, "states_at_the_fermi_level_per_eV_per_atom_of_its_element": {"La 5d": 0.52, "La 4f": 0.18, "Sn 5s": 0.062, "Sn 5p": 0.36}}, "ground_state": {"method": "r²SCAN", "program": "our DFT code", "energy_above_hull_meV_per_atom": 36, "magnetic_order": "none"}, "notes_on_the_results": {"notes": ["Within 1.5 eV of the Fermi level the density of states, per eV and atom and averaged over about 0.1 eV, is highest (0.76) at the upper end of that range. Within 1.5 eV of the Fermi level it is lowest (0.37) at +0.30 eV."]}, "run_times": {"this_property": ["Our DFT code, r²SCAN single point with density of states (6 atoms, 10×10×10 k-mesh, 18×18×18 k-mesh for the density of states): 51 s on 16 vCPUs (AMD EPYC)."]}}